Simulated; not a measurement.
{"formula": "Li3PrBi2", "space_group": "P-3m1", "property": "surface energy and work function", "of": {"face": "(0 0 0 1)", "termination": "half a plane of Li, with Li at 1.09 Å and Bi at 1.84 Å beneath it as cut"}, "method": {"name": "r²SCAN on a slab", "program": "our DFT code", "known_error": "In our r²SCAN tests, work functions were 0.2 eV too low on average and up to 0.7 (37 faces of 16 crystals), and five elements' mean surface energies within 21% of measurement; compounds' are untested."}, "notes": ["The surface stress is rough: in our test on one face of a metal, it went from 0.8 to 1.9 N/m with the mesh and the thickness.", "The cut leaves half of one plane on each side, and a face that ends in a whole plane can have very different values.", "The cut breaks 26.1 Li–Bi (2.93 to 3.28 Å), 15.7 Li–Li (2.93 Å) and 5.2 Li–Pr (3.76 Å) bonds per nm², for the two new faces together.", "The slab is bare and stoichiometric. A learned potential (PET-OMat) chose its cut and starting positions, from which r²SCAN relaxed it. A reconstruction may have been missed, and no other thickness was tried.", "The values leave out spin–orbit coupling.", "The remaining notes are on the crystal's structure and ground state.", "Pr is calculated as trivalent, with its 4f electrons held in the core, so their moment and levels are left out. Its PAW file is pslibrary's, regenerated with an added f projector that was set by agreement with VASP.", "The ground state's values with spin–orbit coupling are our DFT code's without it, plus the changes that VASP finds in r²SCAN, since our DFT code can't add it with our PAW files that hold 4f electrons in the core."], "caution": "Some of these results are doubtful; see the notes after them.", "structure": {"cell": {"a": 4.703, "c": 7.523}, "sites": [["Li", "1a", 0, 0, 0], ["Li", "2d", "1/3", "2/3", 0.1453], ["Pr", "1b", 0, 0, 0.5], ["Bi", "2d", "1/3", "2/3", 0.7555]], "relaxed_in": "r²SCAN", "starting_structure": "a measured one from the Crystallography Open Database", "slab": {"atoms": 24, "thickness_A": 15.0, "surface_cell": {"a": 4.7, "b": 8.15, "gamma": 90.0}}}, "values": {"surface_energy_J_per_m2": 0.46, "work_function_eV": null, "tensile_surface_stress_averaged_over_directions_N_per_m": 0.0, "outer_atoms_move_out_from_slab_middle_A": {"Li": -0.52}}, "ground_state": {"method": "r²SCAN", "program": "our DFT code", "energy_above_hull_meV_per_atom": 0, "magnetic_order_without_4f_moments": "none"}, "notes_on_the_results": {"notes": ["The crystal has next to no gap, but the slab has one of 0.33 eV, and its Fermi level is taken at the middle of that. So its levels are unreliable, and aren't given as values.", "The remaining notes are on the crystal's structure and ground state.", "The ground state's bands, in r²SCAN, touch or overlap only slightly, and that functional can close a real gap."]}, "run_times": {"this_property": ["The learned potential PET-OMat, first guess at the structure, which DFT may not use (6 atoms): 8 s on 4 vCPUs (AMD EPYC).", "The learned potential PET-OMat, screening and relaxations of candidate slabs, 3 runs (at most 112 atoms): from 55 s (1 face) to 6.0 min (13 faces) on 16 vCPUs (AMD EPYC), summing to 8.7 min.", "Our DFT code, r²SCAN relaxation in a fixed cell, 4 runs (cell with vacuum): from 18 s (24 atoms, 40 k-points, 5 steps) to 52 s (48 atoms, 20 k-points, 4 steps) on 16 vCPUs, summing to 2.2 min.", "Our DFT code, r²SCAN single point, 6 runs: from 17 s (24 atoms, 84 k-points, cell with vacuum) to 61 s (48 atoms, 42 k-points, cell with vacuum) on 16 vCPUs (AMD EPYC), summing to 2.9 min.", "Our DFT code, r²SCAN single point, 2 runs (6 atoms): 1.7 min (1,536 k-points) and 1.8 min (1,596 k-points) on 4 vCPUs (Intel Xeon).", "Our DFT code, r²SCAN single point with band energies, 3 runs (cell with vacuum): from 32 s (24 atoms, 84 k-points, bands at 22 k-points) to 75 s (48 atoms, 42 k-points, bands at 17 k-points) on 16 vCPUs (AMD EPYC), summing to 2.4 min.", "Together these used 4.5 vCPU-hours.", "These runs were for 4 cuts of its faces together."]}}